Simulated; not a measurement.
{"film": "amorphous Al₂SiO₅", "guest": "Cu", "charge": "0", "method": "Plane-wave PAW DFT in our DFT code, at Γ, in fixed periodic cells with one added atom of the guest. Many starts were proposed by a learned potential, and r²SCAN found every structure here, with a cutoff of 330 eV, coarse grids and a held total spin. Energies are single points at those structures, with a free spin and the program's search for lower electronic states, in r²SCAN, r²SCAN+rVV10 and PBEsol at 570 eV, and in HSE06 and DD-PBE0 at 510 eV. (The cutoffs are smooth, and the program's warnings quote their upper ends, 10% higher.) Another method may prefer another site, spin or path than r²SCAN's. DD-PBE0 is PBE0 with 1/ε∞ of exact exchange, here 0.39. A full shell with a wide gap was tested for a magnetic state only in r²SCAN. There is no spin–orbit coupling, and no thermal or zero-point term. A cell's highest filled and lowest empty Kohn–Sham levels are given where they lie at the guest, shifted for its images, which can put them outside the gap.", "cells": "The film is modelled by 6 periodic cells, with no surface, which were chosen from 8 for a low energy, a wide gap and few dangling bonds. First the learned potential PET-MAD-S 1.6 quenched them from the melt at a median rate of about 70 K/ps, with springs to keep hot anions from pairing. r²SCAN, in an earlier build of our DFT code, then aged each by keeping whichever of over 100 local disturbances lowered it, and r²SCAN+rVV10 relaxed it to zero stress. This record uses 2 of them.", "check_against_measurements": "This film and charge haven't been checked. In the method's main check, which it missed, singly charged ions' barriers in SiO₂ and As₂Se₃ were about a quarter too low. Six looser comparisons were from 56% too low to 31% too high, and four disputed or doubtful measurements were missed by factors of 2 to 9.", "known_errors": "Cells' barriers scatter by a median 21% of their mean. A missed chain leaves a barrier too high, and a missed site too low. Searched twice as hard from another seed, 11 barriers under 2.8 eV moved by a mean of 7% (37% at worst). Higher ones are usually too high: 11 moved by a mean of 12% (39% at worst), mostly downwards. The RPA, at r²SCAN's structures, differed from 113 full shells' barriers by a mean of 4%, and VASP's r²SCAN from 14 barriers by 1%. In cells four times as large, 9 barriers at charge +1 moved by a mean of 1.4%, and 3 other saddles weren't found again. Real films have rarer and deeper traps, and other defects, than a few small cells do.", "film_alone": {"atoms_in_a_cell": {"Al": 28, "O": 70, "Si": 14}, "density_g_per_cm3": 2.85, "r²SCAN_permittivity_at_Γ_as_a_median_of_three_cells": {"static": 6.53, "optical": 2.55}, "gap_at_Γ_eV": {"r²SCAN": 4.64, "r²SCAN+rVV10": 4.55, "PBEsol": 3.92, "HSE06": 5.75, "DD-PBE0": 7.94}}, "definitions": "A cell's barrier is the highest top on the lowest chain of hops found that takes the guest from its lowest site to a site at least 10 Å away, and counts from the lowest site. The search, in r²SCAN, pulled the guest from the low sites in many directions, ran elastic bands between some of them, converged the saddles that mattered, and relaxed to both sides of each. The other methods were run only at the first site and r²SCAN's one or two highest tops, so they can miss their own highest. It's that atom's own barrier, with no field and no other defect. The charge is the whole cell's, and the barrier has no correction for its images. The film's strain energy is that of its atoms as they stand, with the guest taken away, over the untouched film. Its lasting change compares the last site with the first, each emptied and relaxed. Two of the film's atoms count as bonded up to 0.33 Å over their covalent radii's sum, unless both are Si, Ge, B or P and they share two or more N, O or C neighbours. A bond is listed as broken or made only if their distance also changes by over 0.5 Å, and a metal's contacts with metals, Si or Ge aren't listed.", "this_charge's_mean_energy_over_the_stablest_at_mid-gap_eV": {"r²SCAN": 1.64, "HSE06": 2.03}, "mean_barrier_eV": {"r²SCAN": 1.39, "r²SCAN+rVV10": 1.34, "PBEsol": 1.01, "HSE06": 1.42, "DD-PBE0": 1.58}, "methods_spread_percent_of_r²SCAN's": 41, "methods_agree_on_the_cells'_order": true, "rates": {"about": "log₁₀ of the rate a second of such a move, from each method's mean barrier, with an assumed prefactor of 10¹³ a second, no field, and the film and the charge unchanged. An error of 0.2 eV is 1.5 powers of ten at 400 °C.", "100 °C": {"r²SCAN": -5.8, "r²SCAN+rVV10": -5.1, "PBEsol": -0.6, "HSE06": -6.2, "DD-PBE0": -8.3, "r²SCAN's_slowest_and_fastest_cells": [-6.8, -4.8]}, "400 °C": {"r²SCAN": 2.6, "r²SCAN+rVV10": 3.0, "PBEsol": 5.4, "HSE06": 2.4, "DD-PBE0": 1.2, "r²SCAN's_slowest_and_fastest_cells": [2.0, 3.1]}}, "by_cell": {"cell 1": {"search": "308 pulls and 19 bands met 100 sites and 28 converged saddles, in 10,794 force calls, of which the last 3,822 gained little or nothing.", "barrier_eV": {"r²SCAN": 1.32, "r²SCAN+rVV10": 1.28, "PBEsol": 0.99, "HSE06": 1.34, "DD-PBE0": 1.42}, "r²SCAN": {"lowest_site": {"film's_bonds_changed": {"made": {"Al–O": 1}}, "neighbours_Å": "O 1.95, O 2.08, Al 2.49", "guest's_Bader_charge_e": 0.19, "cell's_moment_μB": 1.0, "guest's_Hirshfeld_moment_μB": 0.38, "highest_filled_level": {"over_the_film's_valence_edge_eV": 3.26, "share_on_the_guest": 0.43}, "film's_strain_energy_eV": 0.99, "atoms_within_3.6_Å_of_the_guest_xyz": "O 0.70 -0.47 -1.76; O 0.37 0.36 2.01; Al -2.35 -0.17 0.80; O -1.98 1.51 1.14; Al 1.64 -1.92 -1.50; O -1.70 -1.27 2.19; Si -0.24 -0.23 -3.09; O -1.56 0.56 -2.65; Si -0.52 -0.53 3.08; O -3.16 -0.85 -0.69; Si 1.33 1.59 2.64; O 2.53 -2.27 0.03; O 2.42 1.86 1.50; O 0.34 -2.95 1.71; O 0.57 -3.26 -1.15; O 2.54 2.22 -1.04"}, "highest_top": {"distance_from_the_lowest_site_Å": 3.9, "film's_bonds_changed_since_then": {"broken": {"Al–O": 1}}, "neighbours_Å": "O 1.96, O 2.05, O 2.16", "guest's_Bader_charge_e": 0.52, "cell's_moment_μB": 1.0, "guest's_Hirshfeld_moment_μB": 0.15, "film's_strain_energy_eV": 0.54, "atoms_within_3.6_Å_of_the_guest_xyz": "O 0.00 0.11 -1.95; O 0.84 -0.82 1.68; O -1.72 0.14 1.30; Si 1.29 1.21 -1.93; O -1.57 -2.12 -0.33; Al -0.29 0.07 2.71; Si -2.49 -1.09 0.49; O 2.54 0.69 -1.07; Si 1.78 -2.00 1.13; O 0.70 2.61 -1.36; O -0.57 1.88 2.38; Al -2.00 2.06 1.30; Si -1.19 0.50 -3.04; O 2.91 -1.57 0.09; O 0.91 -3.20 0.43"}, "hops": [{"top_eV": 1.32, "neighbours_at_the_top_Å": "O 1.96, O 2.05, O 2.16", "next_site_eV": 0.25, "neighbours_there_Å": "O 2.19, O 2.35, Al 2.46, O 2.48, O 2.54", "guest_moves_Å": 6.3, "film's_largest_move_Å": 0.5, "lesser_sites_passed": 3}, {"top_eV": 0.91, "neighbours_at_the_top_Å": "O 1.94, O 2.11, O 2.16", "next_site_eV": 0.18, "neighbours_there_Å": "O 2.04, O 2.30, O 2.36, Al 2.46", "guest_moves_Å": 5.3, "film's_largest_move_Å": 0.3, "lesser_sites_passed": 2}], "film's_bonds_changed_at_the_end": {"broken": {"Al–O": 2}, "made": {"Al–O": 1}}, "lasting_change_in_the_film_eV": 0.0}}, "cell 2": {"search": "223 pulls and 8 bands met 74 sites and 24 converged saddles, in 7,372 force calls, of which the last 4,164 gained little or nothing.", "barrier_eV": {"r²SCAN+rVV10": 1.39, "PBEsol": 1.04, "HSE06": 1.51, "DD-PBE0": 1.73}, "r²SCAN": {"lowest_site": {"film's_bonds_changed": "none", "neighbours_Å": "O 1.95, Al 2.83", "guest's_Bader_charge_e": 0.09, "cell's_moment_μB": 1.0, "guest's_Hirshfeld_moment_μB": 0.41, "highest_filled_level": {"over_the_film's_valence_edge_eV": 2.61, "share_on_the_guest": 0.47}, "lowest_empty_level": {"over_the_film's_valence_edge_eV": 3.8, "share_on_the_guest": 0.39}, "film's_strain_energy_eV": 0.61, "atoms_within_3.6_Å_of_the_guest_xyz": "O -1.36 -1.37 0.25; Al -2.51 -0.09 0.61; O 1.43 0.95 2.09; Al -0.07 2.79 -0.49; O 1.01 -2.05 -1.79; O 0.31 0.18 -2.92; Al -0.07 1.74 2.43; O 1.64 2.64 -0.26; O -2.68 1.63 0.71; O 0.52 -3.16 0.57; O 2.68 -1.25 1.40; Si 1.53 -0.89 -2.76; O -0.71 2.45 -2.08; Al 1.31 -2.38 1.90; O -0.57 3.02 1.26; Si -0.99 1.16 -2.98; O 2.76 -0.29 -1.93; O -2.32 0.41 -2.54; Al -1.66 -3.09 0.11; O -1.43 0.81 3.16; O 0.08 -2.00 2.97"}, "highest_top": {"distance_from_the_lowest_site_Å": 5.6, "film's_bonds_changed_since_then": "none", "neighbours_Å": "O 1.89, O 1.99, O 2.36", "guest's_Bader_charge_e": 0.6, "cell's_moment_μB": 1.0, "guest's_Hirshfeld_moment_μB": 0.07, "film's_strain_energy_eV": 0.78, "atoms_within_3.6_Å_of_the_guest_xyz": "O -1.02 0.80 -1.37; O -0.06 -1.90 0.60; O 1.49 0.08 1.84; Al 1.58 -1.60 1.05; O -1.95 1.57 0.95; O 2.41 -1.16 -0.45; Al -1.78 -1.99 0.70; Si -2.19 1.66 -0.68; O 1.38 0.38 -2.47; Al -0.80 0.36 -3.05; Si 2.34 -0.95 -2.04; O -2.84 -1.52 -0.73; O -2.17 -1.19 2.25; Al 0.65 0.80 3.42; Al -2.84 0.53 2.11"}, "hops": [{"neighbours_at_the_top_Å": "O 1.89, O 1.99, O 2.36", "next_site_eV": 0.56, "neighbours_there_Å": "O 1.98, Al 2.89", "guest_moves_Å": 8.7, "film's_largest_move_Å": 0.2, "lesser_sites_passed": 3}, {"top_eV": 0.7, "neighbours_at_the_top_Å": "O 2.08, O 2.26, Al 2.86", "next_site_eV": 0.5, "neighbours_there_Å": "O 2.16, O 2.20, O 2.25, Al 2.40", "guest_moves_Å": 1.9, "film's_largest_move_Å": 1.1, "lesser_sites_passed": 1}], "film's_bonds_changed_at_the_end": {"broken": {"Al–O": 1}}, "lasting_change_in_the_film_eV": 0.0}}}, "doubts": ["Some of these results are doubtful; see the notes after them."], "notes_on_the_results": {"doubts": ["At the highest top in cell 1, in r²SCAN, r²SCAN+rVV10, PBEsol and HSE06, an electron lies in the film, away from the guest.", "At the highest top in cell 1, in DD-PBE0, much of the spin lies in the film, away from the guest.", "At the highest top in cell 2, in r²SCAN, r²SCAN+rVV10, PBEsol, HSE06 and DD-PBE0, an electron lies in the film, away from the guest.", "At the highest top in cell 2, the program questions the state or energy in HSE06 and DD-PBE0 (gap_may_close)."]}, "run_times": ["further relaxations at one charge, in r²SCAN at the searches' cutoff, in our DFT code, 2 runs (113 atoms): 1,540 to 1,758 s each on 16 vCPUs (Intel Xeon).", "a stretch of the search for hops, in r²SCAN at the searches' cutoff, in our DFT code, 6 runs (113 atoms): 4,043 to 8,389 s each on 16 vCPUs (AMD EPYC, AMD EPYC 9755, Intel Xeon).", "a stretch of the search for hops, in r²SCAN at the searches' cutoff, in our DFT code (113 atoms): 613 s on one H100.", "bands that could complete a lower chain, in r²SCAN at the searches' cutoff, in our DFT code, 2 runs (113 atoms): 20 to 70 s each on one H100.", "single points in r²SCAN, with the search for lower states, in our DFT code, 4 runs (112 to 113 atoms): 80 to 333 s each on 8 vCPUs (AMD EPYC, Intel Xeon).", "single points in r²SCAN, then r²SCAN+rVV10, then PBEsol, with the search for lower states, in our DFT code, 4 runs (113 atoms): 188 to 384 s each on 8 vCPUs (Intel Xeon).", "single points in HSE06, then DD-PBE0, with the search for lower states, in our DFT code, 4 runs (113 atoms): 24 to 28 s each on one H100.", "relaxations of the film with the guest taken out, in r²SCAN at the searches' cutoff, in our DFT code, 2 runs (112 atoms): 591 to 1,210 s each on 4 vCPUs (Intel Xeon)."]}